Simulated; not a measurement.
{"formula": "CaY2Al9", "space_group": "R-3m", "property": "plasma frequency and Fermi velocity", "method": {"name": "r²SCAN", "program": "The DFT code and BoltzTraP2 26.3.1", "known_error": "In our tests on 28 metals, its plasma frequencies missed the measured ones by 13% in the median and were mostly too high, most of all in the magnets Fe and FeSn, at 1.7 and 2.6 times the measured."}, "notes": ["BoltzTraP2 interpolated the bands from 1794 irreducible k-points. The sums over the Fermi surface are at 300 K, without spin–orbit coupling. The plasma frequency is Drude's, unscreened. All electrons are taken to have one mean free path λ, which isn't calculated. Correlations that make electrons heavier are left out."], "values": {"plasma_frequency_eV": 3.5, "rms_fermi_velocity_1e5_m_per_s": 5.08, "resistivity_times_mean_free_path_1e-16_ohm_m2": 21.6, "lowest_plasma_frequency_eV": 3.3, "highest_plasma_frequency_eV": 3.59, "resistivity_times_mean_free_path_along_best_axis_1e-16_ohm_m2": 20.3, "resistivity_times_mean_free_path_along_worst_axis_1e-16_ohm_m2": 24.8}, "structure": {"cell": {"a": 5.599, "c": 26.24}, "sites": [["Ca", "3a", 0, 0, 0], ["Y", "6c", 0, 0, 0.1425], ["Al", "3b", 0, 0, 0.5], ["Al", "6c", 0, 0, 0.3358], ["Al", "18h", 0.163, 0.837, 0.249]], "relaxed_in": "r²SCAN", "starting_structure": "a calculated one from the Alexandria database"}, "ground_state": {"method": "r²SCAN", "program": "dft", "energy_above_hull_meV_per_atom": 39, "magnetic_order": "none"}, "notes_on_the_results": {"notes": ["The plasma frequency is 3.59 eV in the ab plane and 3.30 along c, with a root mean square of 3.50. On their own k-mesh, these sums have 0.36 states per eV and atom at the Fermi level.", "The resistivity times λ is 20.3 × 10⁻¹⁶ Ω m² in the ab plane and 24.8 along c, with a harmonic mean of 21.6."]}, "run_times": {"this_property": ["r²SCAN single point with band energies (12 atoms, 196 k-points, bands at 42 k-points): 14 s on 4 vCPUs (AMD EPYC).", "r²SCAN single point with band energies, 8 runs (12 atoms, 196 k-points): from 7 s (bands at 98 k-points) to 77 s (bands at 1,794 k-points) on 16 vCPUs, summing to 2.6 min.", "BoltzTraP2, band interpolation and Boltzmann transport, 5 runs (12 atoms, 7 bands): from 3 s (42 irreducible k-points) to 20 s (1,794 irreducible k-points) on 4 vCPUs (AMD EPYC), summing to 37 s.", "Together these used 45 vCPU-minutes."]}}